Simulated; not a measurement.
{"formula": "Mn3Sn", "space_group": "P6_3/mmc", "property": "magnetic moments under pressure", "method": {"name": "r²SCAN, from cells of slightly less and more volume with the shape and atoms relaxed, at 0 K", "program": "dft", "known_error": "In our tests of r²SCAN on three strongly magnetic metals, the net moment's fall with pressure was within 12% of the measured one in two of them, but three times too small in YFe₂, and in 29 crystals whose d ln m/d ln V was 1 or more, another meta-GGA found no magnetic order in half, and typically differed by a factor of two in the rest."}, "notes": ["r²SCAN can give V, Cr or Mn moments that are too large, or that the real metal lacks, and may then make it far too soft. In one test, on ten metals in which a third or more of the atoms were of those elements and had at least 1 μB, three bulk moduli were 24 to 43% below the measured ones, and the rest within 18%.", "The values leave out spin–orbit coupling.", "The remaining notes are on the crystal's structure and ground state.", "A real form can lie above another if it is made at high pressure or temperature. DFT can also misrank two forms, as r²SCAN puts rutile above anatase, and hcp Co above bcc.", "r²SCAN can give a metal moments that are too large, or that the real one lacks, and can choose the wrong order.", "r²SCAN's large moments on Mn made several metals' volumes over 5% too large in our tests."], "caution": "The crystal's structure or ground state is in some doubt; see the notes after the results.", "structure": {"cell": {"a": 5.743, "c": 4.621}, "sites": [["Mn", "6h", 0.8381, 0.6762, 0.25], ["Sn", "2c", "1/3", "2/3", 0.25]], "relaxed_in": "r²SCAN", "starting_structure": "a measured one from the Crystallography Open Database"}, "values": {"log_moment_slope_with_log_volume": 0.57, "hydrostatic_bulk_modulus_GPa": 76.3}, "measured": ["The measured bulk modulus is 64.5 GPa, at 300 K, by resonant ultrasound spectroscopy, on a single crystal (Theuss et al., arXiv:2203.06650, 2022).", "Crystals usually soften as they warm, so a modulus that is measured at room temperature tends to lie below the true one at 0 K.", "Measured: bulk modulus 64.5 GPa (hexagonal kagome, antiferromagnetic, single crystal, 300 K, resonant ultrasound spectroscopy)."], "ground_state": {"method": "r²SCAN", "program": "dft", "energy_above_hull_meV_per_atom": 17, "magnetic_order": "antiferromagnetic"}, "notes_on_the_results": {"notes": ["With 2% less and more volume (steps of 0.02 in ln V), and the shape and atoms relaxed, in the same magnetic order, the pressure changes by +1.59 and −1.46 GPa, which is a bulk modulus of 76.3 GPa. Each 1% of volume changes a by 0.36% and c by 0.29%.", "The integral of the spin density's size, which is 3.02 μB per atom, changes by −1.15% when squeezed and by +1.11% when stretched, so d ln m/d ln V is 0.57.", "The remaining notes are on the crystal's structure and ground state.", "The crystal lies 17 meV per atom above another structure of this formula, one built by analogy with a form of Ni₃Sn, in space group Pm-3m.", "A non-collinear magnetic order, of which none was calculated, is likely to be lower.", "In its magnetic order, a distortion strains the crystal by up to 0.4% and shifts atoms by up to 0.04 Å, which is averaged out in the structure that is given."]}, "run_times": {"this_property": ["r²SCAN relaxation in a fixed cell, 8 runs (16 atoms, 336 k-points, spin-polarised): from 1.8 min (1 step) to 7.5 min (4 steps) on 16 vCPUs, summing to 42 min."]}}